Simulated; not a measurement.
{"formula": "Pr2Te4O11", "space_group": "C2/c", "property": "elastic stiffness", "method": {"name": "r²SCAN, from the stresses under strains of about 1% with the atoms relaxed, at 0 K", "program": "our DFT code", "known_error": "In our tests of r²SCAN on semiconductors and insulators without moments, the bulk modulus was typically 6% from the measured one (167 crystals), and the shear modulus 4%, mostly too high (57)."}, "notes": ["The constants are the independent ones, in Voigt's notation, with x along a and y in the plane of a and b.", "The first three moduli are a polycrystal's, as Hill's means of Reuss's and Voigt's bounds, and they give the sound speeds and the Debye temperature. The hydrostatic bulk modulus is a single crystal's, in the limit of zero pressure. The minimum conductivity is Cahill's estimate of what vibrations alone would carry in the same solid fully disordered, at high temperature, and isn't the crystal's.", "An elastically stable crystal can still have unstable vibrations.", "With 4f held in the core, any softening from those electrons' order or their response to a strain is left out. In our tests on 19 such crystals of trivalent lanthanides, eight of them elements, the bulk modulus was typically 4% from the measured one.", "The values leave out spin–orbit coupling.", "The remaining notes are on the crystal's structure and ground state.", "Pr is calculated as trivalent, with its 4f electrons held in the core, so their moment and levels are left out. Its PAW file is pslibrary's, regenerated with an added f projector that was set by agreement with VASP.", "Pr's filled 4f level can really lie above the anions' bands, and narrow the gap greatly.", "The gap in r²SCAN is usually too narrow, unless a real 4f level lies inside it.", "The ground state's values with spin–orbit coupling are our DFT code's without it, plus the changes that VASP finds in r²SCAN, since our DFT code can't add it with our PAW files that hold 4f electrons in the core."], "values": {"bulk_modulus_GPa": 52.7, "shear_modulus_GPa": 34.7, "young_modulus_GPa": 85.3, "poisson_ratio": 0.23, "elastically_stable": true, "elastic_constants_GPa": {"C11": 144, "C12": 33.1, "C13": 33.5, "C22": 93.6, "C23": 39.2, "C33": 70.5, "C44": 36.0, "C55": 39.4, "C66": 43.5, "C15": -16.5, "C25": -10.8, "C35": -18.5, "C46": -8.9}, "density_g_per_cm3": 6.01, "hydrostatic_bulk_modulus_GPa": 47.7, "bulk_modulus_bounds_GPa": [47.7, 57.8], "shear_modulus_bounds_GPa": [32.1, 37.3], "universal_anisotropy_index": 1.0, "bulk_over_shear_modulus": 1.52, "young_moduli_along_x_y_z_GPa": [124, 70.2, 47.2], "linear_compressibilities_along_x_y_z_per_TPa": [4.0, 5.44, 11.5], "longitudinal_sound_speed_km_per_s": 4.06, "transverse_sound_speed_km_per_s": 2.4, "mean_sound_speed_km_per_s": 2.66, "debye_temperature_K": 316, "minimum_lattice_thermal_conductivity_W_per_m_K": 0.79}, "structure": {"cell": {"a": 12.756, "b": 5.283, "c": 16.475, "beta": 105.44}, "sites": [["Pr", "8f", 0.1178, 0.2449, 0.0375], ["Te", "8f", 0.1184, 0.2261, 0.7011], ["Te", "8f", 0.1319, 0.2205, 0.3727], ["O", "4e", 0, 0.6522, 0.25], ["O", "8f", 0.0255, 0.0953, 0.6008], ["O", "8f", 0.0734, 0.3765, 0.4531], ["O", "8f", 0.1456, 0.45, 0.1716], ["O", "8f", 0.2073, 0.0389, 0.9421], ["O", "8f", 0.2515, 0.4312, 0.3727]], "relaxed_in": "r²SCAN", "starting_structure": "a measured one from the Crystallography Open Database"}, "ground_state": {"method": "r²SCAN", "program": "our DFT code", "energy_above_hull_meV_per_atom": 0, "magnetic_order_without_4f_moments": "none"}, "run_times": {"this_property": ["Our DFT code, r²SCAN relaxation in a fixed cell for the elastic constants, 9 runs (34 atoms, 36 k-points): from 14 s (3 steps) to 88 s (8 steps) on 16 vCPUs, summing to 7.0 min."]}}